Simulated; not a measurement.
{"reaction": "AlMe2(hmds) → AlMe2 + hmds", "what": "Loss of hmds from (bis(trimethylsilyl)amido)dimethylaluminium as a radical, in the gas", "ligands": {"Me": "methyl", "hmds": "bis(trimethylsilyl)amido"}, "about": "Each species is calculated as one uncharged molecule in vacuum, in its lowest form found, whatever its form in a real solid, liquid or vapour. Molecules are chosen to fill series, and some have never been made.", "series": ["Loss of hmds from MMe2(hmds) as a radical, in the gas", "Loss of X from AlMe2X as a radical, in the gas", "Loss of hmds from Al(hmds)Z2 as a radical, in the gas"], "method": {"program": "The DFT code, in Gaussian basis sets, with all electrons and scalar relativity (X2C).", "structures": "Shapes, conformers and spins were searched with the learned potential OrbMol-v2. The lowest few of each spin were then relaxed in PBE0-D3(BJ), which also gave the harmonic vibrations. That used x2c-TZVPPall on C and H, and the energies' basis on other atoms.", "energies": "Single points on those structures, each with a search for lower electronic states, in x2c-TZVPPall (quadruple zeta from K on) with added diffuse functions, and with no counterpoise correction. Open shells are unrestricted, and so is a singlet where that lowers it. Each species has the spin that is lowest in ωB97M-V, which is the main method. ωB97M(2) is a double hybrid.", "CCSD(T)": "On restricted Hartree–Fock orbitals, in x2c-TZVPPall, plus MP2's change on going to x2c-QZVPPall with added diffuse functions. Hf to Hg instead have cc-pwCVTZ-PP and cc-pwCVQZ-PP, with core potentials. The valence is correlated, with any shells just under it, and the rest is frozen. It isn't extrapolated to a complete basis.", "thermal_terms": "An ideal gas at 1 bar, of rigid rotors with PBE0-D3(BJ)'s unscaled harmonic vibrations. The entropy of modes under about 100 cm⁻¹ is damped by Grimme's formula. Only one conformer counts, so entropies and free energies of floppy molecules are rough. All the methods share these terms, and the spin–orbit shift.", "charges_and_bond_orders": "Intrinsic charges and spin populations come from the DFT code's own form of intrinsic atomic orbitals, and bond orders are Wiberg–Mayer indices in similar orbitals.", "spin_orbit_coupling": "Only degenerate radicals' first-order lowering is counted, from their PBE0 orbitals, or for a free atom from the DFT code's built-in PBE atom."}, "check_against_measurements": "This reaction counts as unchecked, as the check had too few cases like it. On 36 measured main-group bond enthalpies (nearly all to H, halogens or alkyls, and none of them to Ga or In), ωB97M-V is off by a mean of 10 kJ/mol (3.1%), and passes the marks that were set beforehand.", "check_of_the_search": "Of 139 random reactions that were searched again, with 2.5 times the effort and other random starts, 0 of 263 species and 2 of 32 saddles came out over 4 kJ/mol lower. The largest fall in a barrier was 41 kJ/mol (13%). The reaction enthalpies moved by a mean of 0.1 kJ/mol (0.04%). That leaves out 1 whose repeat hadn't ended.", "products_less_reactants": {"enthalpy_at_298_K_kJ_per_mol": {"ωB97M-V": 483.3, "PBE0-D3(BJ)": 454.2, "r²SCAN-D4": 444.6, "ωB97M(2)": 479.8, "CCSD(T)": 478.7}, "agreement": "The 5 values agree on its sign. They span 39 kJ/mol, or 8% of ωB97M-V's.", "its_parts_kJ_per_mol": {"ωB97M-V electronic energy": 493.6, "spin–orbit shift": 0.0, "PBE0-D3(BJ) zero-point energy": -12.6, "heating to 298 K": 2.3}, "PBE0-D3(BJ)_entropy_at_298_K_J_per_mol_K": 207, "ωB97M-V_Gibbs_energy_at_1_bar_kJ_per_mol": {"298 K": 422, "500 K": 379, "700 K": 338}, "D3(BJ)_dispersion's_part_of_PBE0's_value_kJ_per_mol": 25.7}, "the_broken_bond_in_PBE0-D3(BJ)": {"ligand": "hmds", "distances_Å": {"Al–N": 1.807}, "bond_order": 0.78, "relaxed_force_constant_N_per_m": 312, "ligand's_intrinsic_charge_e": -0.41, "ligand's_Bader_charge_e": -0.82, "electronic_energy_to_part_the_unrelaxed_fragments_kJ_per_mol": 474, "their_relaxation_afterwards_kJ_per_mol": {"the rest": -1, "the ligand": -9}}, "ceilings_on_the_rate": {"method": "A rough ceiling, as no path was searched: the equilibrium constant, times the rate at which the two products would rejoin if every collision of hard spheres 5 Å across did so, and at most kT/h. A barrier to rejoining, a change of spin or the need to line up makes the real rate lower, perhaps by powers of ten. It's the forward rate alone, in the high-pressure limit, so a small molecule at a reactor's pressure can be far slower, and a surface far faster. The rates aren't checked against measurements, and an error of 10 kJ/mol changes one 8-fold at 300 °C. The methods share their entropies, whose error can be tenfold too, and isn't in the spread.", "200 °C": {"log10_of_the_rate_per_s": {"ωB97M-V": -32.7, "PBE0-D3(BJ)": -29.5, "r²SCAN-D4": -28.5, "ωB97M(2)": -32.3, "CCSD(T)": -32.2}, "spread_across_methods_in_powers_of_ten": 4.3, "in_ωB97M-V": {"set_by": "the products' parting", "ΔH_kJ_per_mol": 482, "log10_of_the_prefactor_of_exp(−ΔH/RT)_per_s": 20.5}}, "300 °C": {"log10_of_the_rate_per_s": {"ωB97M-V": -23.5, "PBE0-D3(BJ)": -20.8, "r²SCAN-D4": -19.9, "ωB97M(2)": -23.1, "CCSD(T)": -23.0}, "spread_across_methods_in_powers_of_ten": 3.5, "in_ωB97M-V": {"set_by": "the products' parting", "ΔH_kJ_per_mol": 481, "log10_of_the_prefactor_of_exp(−ΔH/RT)_per_s": 20.4}}, "400 °C": {"log10_of_the_rate_per_s": {"ωB97M-V": -17.0, "PBE0-D3(BJ)": -14.7, "r²SCAN-D4": -14.0, "ωB97M(2)": -16.7, "CCSD(T)": -16.6}, "spread_across_methods_in_powers_of_ten": 3.0, "in_ωB97M-V": {"set_by": "the products' parting", "ΔH_kJ_per_mol": 480, "log10_of_the_prefactor_of_exp(−ΔH/RT)_per_s": 20.3}}}, "species": [{"species": "AlMe2(hmds)", "name": "(bis(trimethylsilyl)amido)dimethylaluminium", "formula": "C8H24AlNSi2", "spin": "singlet", "starts_relaxed": {"by the learned potential": 32, "by DFT, until clearly higher": 1}, "in_PBE0-D3(BJ)": {"bonds_to_the_centre": [{"ligand": "Me", "count": 2, "distances_Å": {"Al–C": 1.953}, "bond_order": 0.81, "relaxed_force_constant_N_per_m": 228, "ligand's_intrinsic_charge_e": -0.39}, {"ligand": "hmds", "count": 1, "distances_Å": {"Al–N": 1.807}, "bond_order": 0.78, "relaxed_force_constant_N_per_m": 312, "ligand's_intrinsic_charge_e": -0.41}], "angles_degrees": {"C–Al–C": [119], "C–Al–N": [120]}, "centre's_charge_e": {"intrinsic": 1.19, "Bader": 2.35}, "dipole_moment_D": 0.11, "highest_filled_level_eV": -6.74, "orbital_gap_eV": 6.32, "zero_point_energy_kJ_per_mol": 787.5, "entropy_at_298_K_J_per_mol_K": 634, "strongest_harmonic_infrared_bands_[cm⁻¹,km/mol]": [[836, 153], [857, 174], [928, 548], [989, 599], [1270, 164]], "atoms_Å": "Al 0.000 0.000 0.000; C -1.797 -0.763 0.035; H -2.360 -0.442 -0.848; H -2.364 -0.412 0.903; H -1.804 -1.855 0.048; C 0.223 1.939 0.089; H -0.140 2.318 1.050; H 1.262 2.257 -0.016; H -0.365 2.448 -0.682; C 1.072 -3.983 0.492; Si 1.629 -2.300 1.095; C 0.564 -1.815 2.568; C 3.405 -2.420 1.684; N 1.445 -1.079 -0.116; Si 2.542 -0.806 -1.425; C 3.115 -2.418 -2.189; C 1.626 0.167 -2.749; C 4.042 0.184 -0.895; H 1.682 -4.325 -0.346; H 1.143 -4.731 1.286; H 0.033 -3.948 0.155; H 0.840 -0.830 2.958; H -0.502 -1.806 2.329; H 0.701 -2.530 3.383; H 4.087 -2.703 0.880; H 3.746 -1.467 2.093; H 3.492 -3.175 2.470; H 2.267 -2.999 -2.557; H 3.781 -2.221 -3.032; H 3.663 -3.039 -1.477; H 2.268 0.315 -3.621; H 1.323 1.160 -2.406; H 0.735 -0.366 -3.094; H 3.739 1.139 -0.459; H 4.697 0.394 -1.744; H 4.625 -0.354 -0.146"}}, {"species": "AlMe2", "name": "dimethylaluminium", "formula": "C2H6Al", "spin": "doublet", "⟨S²⟩_in_ωB97M-V": 0.751, "starts_relaxed": {"by the learned potential": 16, "by DFT, until clearly higher": 1}, "in_PBE0-D3(BJ)": {"bonds_to_the_centre": [{"ligand": "Me", "count": 2, "distances_Å": {"Al–C": 1.969}, "bond_order": 0.87, "relaxed_force_constant_N_per_m": 207, "ligand's_intrinsic_charge_e": -0.38}], "angles_degrees": {"C–Al–C": [118]}, "centre's_charge_e": {"intrinsic": 0.76, "Bader": 1.49}, "centre's_intrinsic_spin_population": 0.82, "dipole_moment_D": 0.43, "highest_filled_level_eV": -4.98, "orbital_gap_eV": 3.22, "zero_point_energy_kJ_per_mol": 182.5, "entropy_at_298_K_J_per_mol_K": 312, "strongest_harmonic_infrared_bands_[cm⁻¹,km/mol]": [[672, 60], [738, 74], [1185, 15], [3021, 20], [3096, 20]], "atoms_Å": "Al 0.000 0.000 0.000; C 1.318 0.238 1.444; H 0.907 0.658 2.362; H 1.767 -0.732 1.685; H 2.128 0.891 1.100; C 0.656 -0.666 -1.733; H 1.182 -1.616 -1.586; H -0.125 -0.820 -2.479; H 1.383 0.043 -2.143"}}, {"species": "hmds", "name": "bis(trimethylsilyl)aminyl radical", "formula": "C6H18NSi2", "smiles": "C[Si](C)(C)[N][Si](C)(C)C", "spin": "doublet", "⟨S²⟩_in_ωB97M-V": 0.754}], "run_times": ["search over shapes, conformers and spins, with the learned potential OrbMol-v2, 3 runs (9 to 36 atoms): 30 to 473 s each on 4 vCPUs (AMD EPYC, Intel Xeon).", "PBE0-D3(BJ) relaxations and vibrations, in the DFT code (36 atoms): 238 s on 16 vCPUs (AMD EPYC).", "single points in four functionals, with PBE0's charges and bond orders, in the DFT code (36 atoms): 185 s on 16 vCPUs (AMD EPYC).", "PBE0-D3(BJ) relaxations and vibrations, in the DFT code (9 atoms): 30 s on 4 vCPUs (AMD EPYC).", "single points in four functionals, with PBE0's charges and bond orders, in the DFT code (9 atoms): 47 s on 4 vCPUs (AMD EPYC).", "PBE0-D3(BJ) relaxations and vibrations, in the DFT code (27 atoms): 251 s on 8 vCPUs (AMD EPYC).", "single points in four functionals, with PBE0's charges and bond orders, in the DFT code (27 atoms): 218 s on 8 vCPUs (AMD EPYC).", "CCSD(T) in a triple-zeta basis, and MP2 in a quadruple-zeta one, in the DFT code, 2 runs (27 to 36 atoms): 52 to 80 s each on one H200.", "CCSD(T) in a triple-zeta basis, and MP2 in a quadruple-zeta one, in the DFT code (9 atoms): 18 s on 8 vCPUs (AMD EPYC).", "PBE0-D3(BJ) single points of the two unrelaxed fragments, in the DFT code (27 atoms): 28 s on 8 vCPUs (AMD EPYC)."]}